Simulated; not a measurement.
{"formula": "Ru2P", "space_group": "Pnma", "property": "surface energy and work function", "of": {"face": "(1 0 0)", "termination": "half a plane of P, with Ru at 0.65 Å beneath it as cut"}, "method": {"name": "r²SCAN on a slab", "program": "dft", "known_error": "In our r²SCAN tests, work functions were 0.2 eV too low on average and up to 0.7 (37 faces of 16 crystals), and five elements' mean surface energies within 21% of measurement; compounds' are untested."}, "notes": ["The surface stress is rough: in our test on one face of a metal, it went from 0.8 to 1.9 N/m with the mesh and the thickness.", "The cut leaves half of one plane on each side, and a face that ends in a whole plane can have very different values.", "The cut breaks 37.1 Ru–P (2.28 to 2.90 Å) and 22.2 Ru–Ru (2.71 to 2.85 Å) bonds per nm², for the two new faces together.", "The slab is bare and stoichiometric. A learned potential (PET-OMat) chose its cut and starting positions, from which r²SCAN relaxed it. A reconstruction may have been missed, and no other thickness was tried."], "caution": "The crystal's structure or ground state is in some doubt; see the notes after the results.", "structure": {"cell": {"a": 5.842, "b": 3.86, "c": 6.992}, "sites": [["Ru", "4c", 0.0133, 0.25, 0.1503], ["Ru", "4c", 0.1387, 0.25, 0.5788], ["P", "4c", 0.2502, 0.25, 0.8891]], "relaxed_in": "r²SCAN", "starting_structure": "a measured one from the Crystallography Open Database", "slab": {"atoms": 24, "thickness_A": 11.7, "surface_cell": {"a": 3.86, "b": 6.99, "gamma": 90.0}}}, "values": {"surface_energy_J_per_m2": 2.16, "work_function_eV": 4.81, "tensile_surface_stress_averaged_over_directions_N_per_m": 2.1, "outer_atoms_move_out_from_slab_middle_A": {"P": -0.3}}, "ground_state": {"method": "r²SCAN", "program": "dft", "energy_above_hull_meV_per_atom": 21, "magnetic_order": "none"}, "notes_on_the_results": {"notes": ["Another cut of this face gives 2.2 J/m², as the mean of its two sides.", "The remaining notes are on the crystal's structure and ground state.", "Learned potentials relaxed some other structures of this formula and put them higher, and DFT didn't calculate them, so one may still be lower."]}, "run_times": {"this_property": ["The learned potential PET-OMat, first guess at the structure, which DFT may not use (12 atoms): 17 s on 4 vCPUs (AMD EPYC).", "The learned potential PET-OMat, screening and relaxations of candidate slabs, 3 runs (at most 112 atoms): from 39 s (1 face) to 2.6 min (12 faces) on 16 vCPUs (Intel Xeon), summing to 3.9 min.", "r²SCAN relaxation in a fixed cell, 4 runs (cell with vacuum): from 30 s (24 atoms, 70 k-points, 6 steps) to 78 s (60 atoms, 24 k-points, 6 steps) on 16 vCPUs (AMD EPYC), summing to 3.2 min.", "r²SCAN single point, 7 runs: from 9 s (12 atoms, 1,344 k-points) to 64 s (60 atoms, 48 k-points, cell with vacuum) on 16 vCPUs, summing to 3.4 min.", "Together these used 2.8 vCPU-hours.", "These runs were for 4 cuts of its faces together."]}}